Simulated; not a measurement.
{"formula": "In4IBr3", "space_group": "Cmmm", "property": "orbital make-up of the electronic states", "method": {"name": "r²SCAN+rVV10, with Löwdin's projections of the states", "program": "our DFT code", "known_error": "In our tests on 61 crystals, our DFT code and VASP agreed within 0.05 eV on a centre and 1 point on a share nine times in ten, but another choice of orbitals often changes a share by 10 to 60% of itself, and typically moves a centre by 0.1 eV, or by 0.3 for an early metal's d and 0.7 for a metal's p."}, "notes": ["Our DFT code projects the states on free atoms' orbitals, made orthogonal by Löwdin's method, and our own script averages over energy, so counts and shares are approximate.", "A shell's centre is the mean energy of the middle 80% of its filled states, over all its element's atoms, and its marks are the means around their 10% and 90% points. Its count includes its share of the bonds, so a formally empty shell has one too.", "Energies are from the valence-band top, and states are counted down to −17 eV. A shell may have gaps between its marks, so its centre is a mean and needn't be a level. Weight in a distant band can pull a mark far out, and the centre too.", "The shares of the highest filled and the lowest empty state are means over any states that are degenerate with them. Those within 0.3 eV can differ, since a flatter band nearby can outweigh that state.", "The rest of the states lies in shells that aren't named, such as most elements' outer s, or in no orbital, as between the atoms.", "These states are calculated without spin–orbit coupling, which would split Br 4p, I 5p and In 5p."], "caution": "The crystal's structure or ground state is in some doubt; see the notes after the results.", "structure": {"cell": {"a": 9.317, "b": 13.277, "c": 4.724}, "sites": [["In", "4g", 0.2374, 0, 0], ["In", "4j", 0, 0.244, 0.5], ["I", "2c", 0.5, 0, 0.5], ["Br", "2d", 0, 0, 0.5], ["Br", "4e", 0.25, 0.25, 0]], "relaxed_in": "r²SCAN+rVV10", "starting_structure": "a calculated one from the Alexandria database"}, "values": {"filled_shells": {"In 5s": {"electrons_per_atom": 1.9, "centre_eV": -3.38, "lower_mark_eV": -5.5, "upper_mark_eV": -0.9}, "In 5p": {"electrons_per_atom": 0.9, "centre_eV": null, "lower_mark_eV": null, "upper_mark_eV": -1.7}, "I 5p": {"electrons_per_atom": 5.2, "centre_eV": -3.05, "lower_mark_eV": -5.0, "upper_mark_eV": -1.2}, "Br 4p": {"electrons_per_atom": 5.3, "centre_eV": -3.4, "lower_mark_eV": -5.1, "upper_mark_eV": -1.7}}, "shares_within_0.3_eV_of_the_valence_band_top_percent": {"In 5s": 48, "Br 4p": 30, "I 5p": 16, "In 5p": 4, "the rest": 1}, "shares_within_0.3_eV_of_the_conduction_band_bottom_percent": {"In 5p": 82, "Br 4p": 3, "In 5s": 2, "the rest": 14}, "shares_of_the_highest_filled_state_percent": {"In 5s": 51, "Br 4p": 28, "I 5p": 21, "the rest": 1}, "shares_of_the_lowest_empty_state_percent": {"In 5p": 85, "the rest": 15}}, "ground_state": {"method": "r²SCAN+rVV10", "program": "our DFT code", "energy_above_hull_meV_per_atom": 77, "magnetic_order": "none"}, "notes_on_the_results": {"notes": ["Part of In 5p lies far down, among the s bands, which pull its lower mark down to −14.8 eV, and can pull its centre too, which comes out at −4.79 eV, so neither is given as a value.", "The remaining notes are on the crystal's structure and ground state.", "At its size, the gap in r²SCAN+rVV10 is typically 20 to 40% too narrow, by our tests, and can be under half the real one."]}, "run_times": {"this_property": ["Our DFT code, r²SCAN+rVV10 single point with density of states (8 atoms, 96 k-points, 768-point k-mesh for the density of states): 38 s on 16 vCPUs (Intel Xeon)."]}}